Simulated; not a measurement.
{"formula": "TaAu", "space_group": "P4/nmm", "property": "plasma frequency and Fermi velocity", "method": {"name": "r²SCAN", "program": "The DFT code and BoltzTraP2 26.3.1", "known_error": "In our tests on 28 metals, its plasma frequencies missed the measured ones by 13% in the median and were mostly too high, most of all in the magnets Fe and FeSn, at 1.7 and 2.6 times the measured."}, "notes": ["BoltzTraP2 interpolated the bands from 1734 irreducible k-points. The sums over the Fermi surface are at 300 K, without spin–orbit coupling. The plasma frequency is Drude's, unscreened. All electrons are taken to have one mean free path λ, which isn't calculated. Correlations that make electrons heavier are left out."], "values": {"plasma_frequency_eV": 6.53, "rms_fermi_velocity_1e5_m_per_s": 6.49, "resistivity_times_mean_free_path_1e-16_ohm_m2": 8.49, "lowest_plasma_frequency_eV": 5.12, "highest_plasma_frequency_eV": 7.14, "resistivity_times_mean_free_path_along_best_axis_1e-16_ohm_m2": 7.02, "resistivity_times_mean_free_path_along_worst_axis_1e-16_ohm_m2": 14.6}, "structure": {"origin_choice": 2, "cell": {"a": 2.871, "c": 8.545}, "sites": [["Ta", "2c", 0.25, 0.25, 0.1299], ["Au", "2c", 0.25, 0.25, 0.63]], "relaxed_in": "r²SCAN", "starting_structure": "a calculated one from the Alexandria database"}, "ground_state": {"method": "r²SCAN", "program": "dft", "energy_above_hull_meV_per_atom": 36, "magnetic_order": "none"}, "notes_on_the_results": {"notes": ["The plasma frequency is 7.14 eV in the ab plane and 5.12 along c, with a root mean square of 6.53. On their own k-mesh, these sums have 0.68 states per eV and atom at the Fermi level.", "The resistivity times λ is 7.02 × 10⁻¹⁶ Ω m² in the ab plane and 14.6 along c, with a harmonic mean of 8.49."]}, "run_times": {"this_property": ["r²SCAN single point with band energies, 6 runs (4 atoms, 588 k-points): from 8 s (bands at 112 k-points) to 12 s (bands at 320 k-points) on 4 vCPUs (Intel Xeon), summing to 62 s.", "r²SCAN single point with band energies (4 atoms, 588 k-points, bands at 1,734 k-points): 9 s on 16 vCPUs (Intel Xeon).", "BoltzTraP2, band interpolation and Boltzmann transport, 4 runs (4 atoms, 4 bands): from 8 s (112 irreducible k-points) to 32 s (1,734 irreducible k-points) on 4 vCPUs (AMD EPYC), summing to 62 s.", "Together these used 11 vCPU-minutes."]}}